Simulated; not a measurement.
{"material": "amorphous SiO₂/largely crystalline HfO₂ with an oxide layer of 75% Nb and 25% Sc", "family": "dipole layers between amorphous silica and largely crystalline hafnia", "design": {"dopant": "Sc", "codopant": "Nb", "share": 75}, "added_cations_1e14_per_cm2": {"Nb": 5.44, "Sc": 1.81}, "method": "Learned potentials made this structure. NEP89 quenched the two films, and PET-MAD relaxed them, and then, with every mass set to 25 u, melted the middle of the stack at 5000 K, held it at 3200 K for 4.5 ps, cooled it to 1400 K in 9 ps and then to 100 K, and relaxed it. r²SCAN at 500 eV (PAW, Γ point, dipole correction) then relaxed it for up to 12 steps, towards 0.12 eV/Å. Atoms tagged 0 stayed where the potentials put them, and those tagged 2 moved as one body. The undoped stacks' and crystalline oxides' values were calculated beforehand in the DFT code, with the same PAW files. A threshold shift is the vacuum step of a blank, which is the same stack with a layer of HfO₂, less this stack's.", "check_against_measurements": "This method missed its check: for six elements, differences between mean shifts were 0.32 V off, where 0.25 was allowed and predicting no change gives 0.44. That supports a large change's direction, and not its size. The other quantities are unchecked. No measured shift was compared for Nb. Measured with Sc alone, in other stacks: −0.05 V for a whole film of its oxide, with fixed charge taken out (Adachi et al., ECS Transactions 11(4), 157, 2007).", "limits": "There is no silicon channel, gate metal or fixed charge, and the layer was put at the interface by hand. The potentials have no explicit long-range electrostatics. PET-MAD's energies favour large dipoles more than r²SCAN's do, so it probably exaggerates differences between layers. The slab's free faces can set its gap. The melt's height is fixed by an assumed volume for each oxide, which the added thickness mostly repeats.", "note": "This is one small glass. Its step scatters from glass to glass by 0.6 to 1.2 V, depending on the layer, so only the mean of many is a prediction. A state's shares are as the DFT code divides it among the atoms, and another division would give other shares.", "zero_of_the_shifts": "The blank only adds HfO₂ to HfO₂, which should shift nothing, yet its vacuum step lies 0.26 ± 0.05 V from that of the stack with no layer, for an unknown cause. So the zero of these shifts is unsure by about that much, and those from the blank were mostly more negative than the measured ones. This layer's mean shift is negative from the blank and positive from the stack with no layer, so the calculation doesn't show which way it moves a threshold.", "threshold_shift_of_all_cells_V": {"mean": -0.205, "standard_error": 0.066, "cells": 126, "mean_from_the_stack_with_no_layer": 0.056}, "r2SCAN": {"vacuum_step_hafnia_less_silica_eV": -1.066, "slab_gap_eV": 3.36, "highest_filled_state_shares": {"Si": 0.0, "O": 0.94, "Hf": 0.02, "Nb": 0.02, "Sc": 0.02}, "lowest_empty_state_shares": {"Si": 0.01, "O": 0.35, "Hf": 0.04, "Nb": 0.6, "Sc": 0.01}, "threshold_shift_V": -0.909, "largest_force_left_eV_per_angstrom": 0.111, "dopants": {"Nb": {"effective_coordination_number": 5.01, "oxygen_bond_angstrom": 1.932, "share_of_its_oxygens_on_Si": 0.14, "share_of_its_oxygens_on_Hf": 0.64}, "Sc": {"effective_coordination_number": 4.77, "oxygen_bond_angstrom": 2.066, "share_of_its_oxygens_on_Si": 0.2, "share_of_its_oxygens_on_Hf": 0.4}}, "Si_O_Si_bridges": 44, "oxygens_on_one_Si": 8, "O_O_bonds": 0}, "structure_from_the_learned_potentials": {"cell_angstrom": [10.5, 10.5, 30.0], "elements": "Si Si O O O Si O Si Si O O Si O O Si O O O O O O Si O O Si Si Si Si O O O Si O O O O Si O Si O O O O O Si O O O Si O O Si O Si O O Si O O O Si O Si O O O O O Si O Si O O O O Hf O Hf O Hf O O Hf O Hf Hf O O Hf O O O Hf O Hf O Hf O O O Hf O Hf O Hf Hf O Hf O O O O O O O O O O O O Hf O O O O Hf Hf O O Hf O O O Hf Hf Hf O Hf O O Hf O O O O Nb O O Nb O O Nb O O O O O O O O Nb Sc O O O Nb O Sc O Nb", "tags": "01101100010001111011011010111101100111011111110010010011101000001100010021211111222212222112121221111122111221211121212122121212122221222111221111111111111111111111111111", "positions_angstrom": [[5.265, 9.789, 6.465], [7.568, 5.752, 9.506], [0.544, 4.576, 11.515], [4.364, 3.748, 6.87], [8.596, 5.143, 10.623], [1.279, 4.799, 12.922], [2.082, 4.79, 7.52], [4.171, 7.804, 8.478], [0.012, 1.104, 7.192], [4.265, 9.986, 11.894], [4.382, 6.175, 8.197], [0.307, 8.926, 6.2], [2.952, 1.602, 7.675], [7.961, 1.34, 15.671], [8.916, 9.001, 11.396], [7.713, 4.182, 14.611], [6.88, 5.846, 12.814], [5.263, 8.869, 7.842], [9.523, 2.601, 10.79], [10.275, 8.627, 12.202], [6.665, 4.502, 8.99], [3.892, 8.435, 11.601], [1.805, 2.936, 9.402], [0.81, 10.486, 6.303], [8.377, 1.664, 11.463], [8.231, 9.89, 6.437], [1.004, 7.936, 12.976], [6.552, 7.118, 11.912], [8.555, 1.685, 13.09], [2.059, 0.526, 12.956], [0.596, 0.721, 8.69], [6.375, 4.893, 14.048], [1.016, 6.366, 13.27], [3.448, 6.298, 5.829], [4.139, 8.991, 5.539], [5.394, 0.519, 18.367], [3.222, 0.704, 11.799], [6.998, 2.35, 10.864], [2.056, 1.378, 9.008], [2.409, 8.22, 12.217], [9.241, 8.265, 10.005], [2.13, 7.218, 20.9], [6.601, 6.769, 10.322], [3.898, 2.084, 12.153], [9.878, 4.163, 10.508], [0.488, 3.992, 14.101], [1.498, 8.148, 5.409], [10.365, 4.466, 8.996], [8.899, 0.879, 14.469], [6.758, 9.815, 5.778], [2.825, 8.132, 7.62], [6.015, 3.311, 9.935], [8.307, 6.558, 8.289], [2.994, 7.885, 6.012], [3.903, 8.098, 10.025], [2.657, 0.618, 10.284], [4.227, 3.648, 12.311], [8.932, 0.849, 6.828], [7.627, 8.324, 12.118], [9.318, 9.075, 5.511], [3.603, 5.219, 7.09], [0.397, 2.699, 7.081], [4.455, 2.186, 7.476], [5.073, 0.924, 6.639], [4.908, 4.055, 10.882], [2.855, 4.442, 12.715], [5.297, 2.321, 8.875], [10.45, 8.149, 7.618], [1.056, 3.74, 8.19], [5.042, 7.565, 12.305], [9.045, 8.014, 8.448], [8.076, 9.159, 7.87], [2.134, 5.871, 24.531], [5.633, 10.125, 20.808], [9.129, 5.871, 24.528], [6.581, 1.688, 17.014], [0.378, 5.905, 16.226], [4.074, 6.453, 20.53], [9.558, 3.556, 16.873], [7.42, 1.033, 20.418], [9.123, 3.061, 24.587], [2.128, 0.62, 24.537], [0.38, 1.912, 24.165], [0.384, 0.659, 22.582], [9.496, 4.745, 15.218], [9.136, 9.75, 23.068], [9.134, 0.622, 24.539], [0.38, 3.385, 22.779], [3.882, 7.161, 24.164], [7.461, 4.605, 19.061], [5.866, 7.473, 20.8], [5.631, 8.31, 24.591], [7.402, 6.127, 20.407], [5.627, 0.62, 24.524], [2.055, 8.759, 19.463], [7.389, 0.653, 22.581], [2.132, 4.498, 23.06], [5.863, 3.452, 17.149], [9.174, 4.844, 20.89], [2.171, 1.96, 20.662], [5.362, 4.133, 18.905], [9.209, 2.12, 20.665], [9.127, 4.496, 23.062], [7.367, 5.907, 22.581], [0.465, 6.078, 20.508], [4.118, 1.046, 20.251], [3.803, 2.672, 18.957], [5.624, 4.5, 23.064], [2.134, 3.063, 24.588], [9.359, 7.383, 20.41], [2.132, 8.313, 24.589], [10.48, 1.069, 14.982], [1.98, 9.974, 21.011], [5.786, 2.235, 20.433], [7.386, 8.631, 22.779], [9.148, 10.035, 20.896], [5.627, 5.868, 24.542], [1.888, 4.524, 20.99], [3.869, 0.651, 22.576], [1.033, 7.161, 18.633], [5.632, 9.742, 23.06], [5.624, 3.061, 24.588], [6.852, 8.039, 15.932], [3.882, 8.627, 22.771], [7.852, 1.998, 18.596], [3.876, 1.911, 24.157], [9.15, 3.511, 19.099], [3.878, 3.375, 22.763], [4.876, 8.826, 17.244], [7.381, 7.16, 24.165], [0.384, 8.631, 22.769], [0.386, 5.908, 22.576], [7.374, 3.381, 22.769], [0.36, 0.822, 20.482], [0.384, 7.164, 24.159], [2.133, 9.749, 23.062], [3.886, 5.904, 22.58], [5.853, 8.793, 19.152], [3.02, 10.481, 18.692], [9.354, 8.611, 17.183], [7.377, 1.914, 24.16], [9.136, 8.311, 24.591], [3.269, 5.101, 19.064], [7.607, 9.998, 18.978], [0.879, 8.717, 14.437], [1.732, 5.766, 17.38], [8.616, 0.082, 11.111], [0.29, 9.837, 19.004], [2.086, 3.429, 19.396], [1.974, 3.764, 17.247], [2.114, 0.864, 16.345], [3.948, 10.456, 16.915], [5.349, 3.783, 13.44], [3.923, 8.155, 19.438], [4.973, 1.067, 15.909], [8.688, 9.774, 14.287], [5.573, 5.722, 15.133], [0.431, 4.721, 18.977], [3.1, 6.606, 16.568], [5.574, 4.929, 20.886], [9.083, 8.811, 19.116], [0.67, 2.315, 16.722], [3.298, 9.546, 15.207], [8.958, 6.662, 14.746], [5.398, 6.138, 18.48], [1.739, 10.381, 14.689], [0.507, 2.155, 18.769], [5.134, 6.851, 16.587], [7.514, 7.572, 18.864], [8.541, 8.278, 15.495]]}, "structure_after_r2SCAN": {"cell_angstrom": [10.5, 10.5, 30.0], "elements": "Si Si O O O Si O Si Si O O Si O O Si O O O O O O Si O O Si Si Si Si O O O Si O O O O Si O Si O O O O O Si O O O Si O O Si O Si O O Si O O O Si O Si O O O O O Si O Si O O O O Hf O Hf O Hf O O Hf O Hf Hf O O Hf O O O Hf O Hf O Hf O O O Hf O Hf O Hf Hf O Hf O O O O O O O O O O O O Hf O O O O Hf Hf O O Hf O O O Hf Hf Hf O Hf O O Hf O O O O Nb O O Nb O O Nb O O O O O O O O Nb Sc O O O Nb O Sc O Nb", "tags": "01101100010001111011011010111101100111011111110010010011101000001100010021211111222212222112121221111122111221211121212122121212122221222111221111111111111111111111111111", "positions_angstrom": [[5.265, 9.789, 6.465], [7.562, 5.76, 9.5], [0.489, 4.56, 11.605], [4.364, 3.748, 6.87], [8.601, 5.174, 10.616], [1.316, 4.891, 12.941], [2.082, 4.79, 7.52], [4.171, 7.804, 8.478], [0.012, 1.104, 7.192], [4.3, 10.059, 11.896], [4.382, 6.175, 8.197], [0.307, 8.926, 6.2], [2.952, 1.602, 7.675], [8.069, 1.605, 15.6], [8.962, 9.073, 11.376], [7.756, 4.44, 14.647], [6.949, 5.912, 12.706], [5.263, 8.869, 7.842], [9.532, 2.623, 10.662], [10.324, 8.708, 12.176], [6.665, 4.502, 8.99], [3.926, 8.509, 11.589], [1.803, 2.938, 9.399], [0.81, 10.486, 6.303], [8.398, 1.738, 11.399], [8.231, 9.89, 6.437], [1.05, 8.061, 12.986], [6.593, 7.205, 11.855], [8.578, 1.957, 12.999], [2.022, 0.653, 12.83], [0.596, 0.721, 8.69], [6.418, 5.135, 14.044], [0.991, 6.467, 13.245], [3.448, 6.298, 5.829], [4.139, 8.991, 5.539], [5.51, 1.162, 18.147], [3.287, 0.802, 11.787], [6.995, 2.367, 10.827], [2.056, 1.378, 9.008], [2.459, 8.278, 12.223], [9.268, 8.308, 9.994], [2.239, 7.927, 20.71], [6.614, 6.83, 10.27], [3.986, 2.151, 12.244], [9.882, 4.193, 10.506], [0.618, 4.162, 14.241], [1.498, 8.148, 5.409], [10.365, 4.466, 8.996], [8.981, 1.187, 14.371], [6.758, 9.815, 5.778], [2.825, 8.132, 7.62], [6.007, 3.324, 9.928], [8.307, 6.558, 8.289], [2.994, 7.885, 6.012], [3.901, 8.143, 10.018], [2.745, 0.686, 10.269], [4.278, 3.738, 12.355], [8.932, 0.849, 6.828], [7.654, 8.415, 12.075], [9.318, 9.075, 5.511], [3.603, 5.219, 7.09], [0.397, 2.699, 7.081], [4.455, 2.186, 7.476], [5.073, 0.924, 6.639], [4.934, 4.082, 10.899], [2.877, 4.53, 12.685], [5.297, 2.321, 8.875], [10.45, 8.149, 7.618], [1.056, 3.74, 8.19], [5.089, 7.644, 12.272], [9.045, 8.014, 8.448], [8.076, 9.159, 7.87], [2.27, 6.599, 24.322], [5.762, 10.802, 20.6], [9.266, 6.599, 24.318], [6.69, 2.291, 16.826], [0.396, 6.408, 16.088], [4.166, 7.112, 20.309], [9.652, 4.069, 16.754], [7.541, 1.697, 20.216], [9.259, 3.789, 24.378], [2.265, 1.348, 24.328], [0.517, 2.64, 23.956], [0.521, 1.387, 22.372], [9.548, 5.176, 15.101], [9.273, 10.478, 22.858], [9.271, 1.35, 24.329], [0.516, 4.113, 22.569], [4.018, 7.888, 23.954], [7.596, 5.287, 18.855], [5.964, 8.128, 20.58], [5.768, 9.038, 24.381], [7.526, 6.806, 20.206], [5.764, 1.348, 24.314], [2.183, 9.433, 19.271], [7.526, 1.381, 22.372], [2.269, 5.226, 22.85], [5.987, 4.063, 16.956], [9.31, 5.548, 20.683], [2.292, 2.662, 20.489], [5.502, 4.805, 18.676], [9.349, 2.799, 20.459], [9.264, 5.224, 22.852], [7.504, 6.635, 22.372], [0.601, 6.75, 20.292], [4.233, 1.73, 20.079], [3.934, 3.352, 18.777], [5.761, 5.228, 22.854], [2.27, 3.79, 24.378], [9.522, 8.081, 20.199], [2.268, 9.041, 24.38], [10.551, 1.39, 14.855], [2.128, 10.682, 20.796], [5.904, 2.896, 20.246], [7.523, 9.359, 22.569], [9.27, 10.724, 20.683], [5.763, 6.596, 24.332], [2.079, 5.252, 20.77], [4.006, 1.379, 22.366], [1.217, 7.8, 18.41], [5.769, 10.47, 22.851], [5.761, 3.789, 24.378], [6.954, 8.574, 15.791], [4.019, 9.355, 22.561], [7.93, 2.672, 18.42], [4.013, 2.639, 23.948], [9.267, 4.158, 18.901], [4.015, 4.103, 22.553], [4.986, 9.448, 17.05], [7.517, 7.888, 23.956], [0.521, 9.359, 22.559], [0.523, 6.636, 22.367], [7.511, 4.109, 22.559], [0.497, 1.506, 20.262], [0.521, 7.892, 23.95], [2.27, 10.476, 22.852], [4.022, 6.632, 22.37], [5.962, 9.447, 18.94], [3.156, 11.157, 18.499], [9.501, 9.142, 17.013], [7.514, 2.642, 23.95], [9.273, 9.038, 24.381], [3.362, 5.784, 18.789], [7.728, 10.668, 18.754], [0.962, 8.916, 14.404], [1.848, 6.392, 17.159], [8.662, 0.155, 11.115], [0.414, 10.494, 18.798], [2.21, 4.095, 19.187], [2.109, 4.377, 17.041], [2.2, 1.37, 16.132], [4.06, 11.087, 16.714], [5.348, 4.006, 13.513], [4.036, 8.809, 19.233], [5.067, 1.695, 15.692], [8.808, 10.089, 14.101], [5.687, 6.151, 15.017], [0.556, 5.364, 18.78], [3.17, 7.2, 16.245], [5.695, 5.608, 20.662], [9.2, 9.483, 18.919], [0.86, 2.923, 16.451], [3.369, 10.015, 15.092], [8.911, 7.028, 14.604], [5.502, 6.793, 18.222], [1.727, 10.667, 14.609], [0.679, 2.792, 18.557], [5.212, 7.459, 16.334], [7.628, 8.236, 18.687], [8.656, 8.676, 15.372]]}, "run_times": ["melt and quench of 2 cells with the learned potential PET-MAD, 64 runs (170 atoms): 2,147 to 6,907 s each on 4 vCPUs (AMD EPYC, Intel Xeon).", "r²SCAN relaxation, 126 runs (170 atoms): 148 to 974 s each on 16 vCPUs (AMD EPYC, Intel Xeon).", "HSE06 single point, 4 runs (170 atoms): 543 to 800 s each on 16 vCPUs (AMD EPYC, Intel Xeon)."]}